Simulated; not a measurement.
{"formula": "ZnNpF6·3H2O", "space_group": "C2/c", "property": "electric field gradients and quadrupole couplings", "method": {"name": "r²SCAN+U (U = 1 eV on Np)", "program": "dft", "known_error": "In our tests on 74 crystals, none a known magnet or with a U, 83 quadrupole couplings lay typically 10% from the measured ones, but small ones can be far off, and in four salts with nearly degenerate d orbitals Fe's Mössbauer splittings were mostly 1.6 to 3 times too large."}, "notes": ["The gradients are for atoms at rest. Vzz is the tensor's principal value of largest size. A coupling is the size of eQVzz/h, for the isotope's tabulated quadrupole moment Q (Stone, IAEA, INDC(NDS)-0833, 2021). A site's number counts its element's sites in the structure's order.", "Spin–orbit coupling is left out, which can move the gradients at and beside Np. In our tests it moved some heavy elements' by next to nothing, and Bi's in Bi₂Se₃ by over half.", "The gradients are those of the magnetic state, whose order, uneven filling of the orbitals or slight distortion can give a site a gradient or an asymmetry that the structure's symmetry forbids. Where it makes a site's atoms differ, the largest is given. An NQR line leaves out the hyperfine field of that order, which would split it.", "Our tests had no ²H. Where water or a CH₃, NH₃ or NH₄ group turns, a measured coupling is an average, and can be far smaller.", "The remaining notes are on the crystal's structure and ground state.", "The ground state's moments on neptunium are the spins alone, without the orbital moments that spin–orbit coupling brings. The real moments on neptunium, and their order, may be quite different, or they may vanish.", "r²SCAN+U can choose the wrong magnetic order, or give one to a crystal that really has none."], "caution": "Some of these results are doubtful; see the notes after them.", "values": {"sites": {"Zn": {"Vzz_1e21_V_per_m2": 1.29, "asymmetry": 0.63, "Vzz_axis": "at 76° to its shortest bond (to F)", "isotope": "67Zn", "quadrupole_coupling_size_MHz": 3.82, "highest_NQR_line_MHz": 1.07}, "Np": {"Vzz_1e21_V_per_m2": null}, "O1": {"Vzz_1e21_V_per_m2": -14.8, "asymmetry": 0.71, "isotope": "17O", "quadrupole_coupling_size_MHz": 9.16, "highest_NQR_line_MHz": 2.54}, "O2": {"Vzz_1e21_V_per_m2": -13.3, "asymmetry": 0.76, "isotope": "17O", "quadrupole_coupling_size_MHz": 8.22, "highest_NQR_line_MHz": 2.26}, "H1": {"Vzz_1e21_V_per_m2": 3.7, "asymmetry": 0.11, "isotope": "2H", "quadrupole_coupling_size_MHz": 0.256, "highest_NQR_line_MHz": 0.199}, "H2": {"Vzz_1e21_V_per_m2": 3.86, "asymmetry": 0.1, "isotope": "2H", "quadrupole_coupling_size_MHz": 0.267, "highest_NQR_line_MHz": 0.207}, "H3": {"Vzz_1e21_V_per_m2": 3.35, "asymmetry": 0.13, "isotope": "2H", "quadrupole_coupling_size_MHz": 0.232, "highest_NQR_line_MHz": 0.181}, "F1": {"Vzz_1e21_V_per_m2": 4.57, "asymmetry": 0.91}, "F2": {"Vzz_1e21_V_per_m2": 6.91, "asymmetry": 0.4}, "F3": {"Vzz_1e21_V_per_m2": -6.45, "asymmetry": 0.95}}}, "structure": {"cell": {"a": 12.112, "b": 6.928, "c": 7.898, "beta": 91.9}, "sites": [["Zn", "4c", 0.25, 0.25, 0], ["Np", "4e", 0, 0.0139, 0.25], ["O", "4e", 0, 0.3754, 0.25], ["O", "8f", 0.1801, 0.4826, 0.5717], ["H", "8f", 0.0571, 0.4541, 0.2002], ["H", "8f", 0.1458, 0.3821, 0.502], ["H", "8f", 0.2304, 0.4166, 0.6527], ["F", "8f", 0.0708, 0.1327, 0.5081], ["F", "8f", 0.1204, 0.2112, 0.8407], ["F", "8f", 0.1711, 0.1431, 0.2016]], "relaxed_in": "r²SCAN+U (U = 1 eV on Np)", "starting_structure": "a calculated one from the Open Quantum Materials Database"}, "ground_state": {"method": "r²SCAN+U", "program": "dft", "energy_above_hull_meV_per_atom": 0, "magnetic_order": "antiferromagnetic"}, "notes_on_the_results": {"notes": ["In 10²¹ V/m², Vzz comes out as −18.1 (asymmetry 0.59) at Np. That isn't given as a value, since the f shell may be partly filled, and this calculation can't be relied on for which of its orbitals are filled.", "Where the asymmetry is near 1, Vzz's sign and axis say little.", "The remaining notes are on the crystal's structure and ground state.", "The electrons with a U may settle in several states, and this is the lowest that a search found in this cell."]}, "run_times": {"this_property": ["r²SCAN+U single point with electric field gradients (34 atoms, 135 k-points, spin-polarised): 71 s on 16 vCPUs (AMD EPYC)."]}}